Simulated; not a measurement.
{"formula": "Ca2Ni3PdP4", "space_group": "P-4m2", "property": "electric field gradients and quadrupole couplings", "method": {"name": "r²SCAN", "program": "our DFT code", "known_error": "In our tests on 74 crystals, 83 quadrupole couplings of various elements lay typically 10% from the measured ones, and within 25% four times in five, though small ones can be far off."}, "notes": ["The gradients are for atoms at rest. Vzz is the tensor's principal value of largest size. A coupling is the size of eQVzz/h, for the isotope's tabulated quadrupole moment Q (Stone, IAEA, INDC(NDS)-0833, 2021). A site's number counts its element's sites in the structure's order."], "caution": "Some of these results are doubtful; see the notes after them.", "values": {"sites": {"Ca": {"Vzz_1e21_V_per_m2": 0.26, "asymmetry": 0.01, "Vzz_axis": "along c (towards a neighbouring Ni)", "isotope": "43Ca", "quadrupole_coupling_size_MHz": 0.259, "highest_NQR_line_MHz": 0.055}, "Ni1": {"Vzz_1e21_V_per_m2": -0.1, "asymmetry": 0.0, "isotope": "61Ni", "quadrupole_coupling_size_MHz": 0.409, "highest_NQR_line_MHz": 0.204}, "Ni2": {"Vzz_1e21_V_per_m2": -1.55, "asymmetry": 0.06, "isotope": "61Ni", "quadrupole_coupling_size_MHz": 6.08, "highest_NQR_line_MHz": 3.04}, "Pd": {"Vzz_1e21_V_per_m2": null}, "P1": {"Vzz_1e21_V_per_m2": -5.46, "asymmetry": 0.0}, "P2": {"Vzz_1e21_V_per_m2": -5.65, "asymmetry": 0.0}, "P3": {"Vzz_1e21_V_per_m2": 0.7, "asymmetry": 0.1}}}, "structure": {"cell": {"a": 4.01, "c": 9.306}, "sites": [["Ca", "2g", 0, 0.5, 0.2582], ["Ni", "1a", 0, 0, 0], ["Ni", "2g", 0, 0.5, 0.6137], ["Pd", "1b", 0.5, 0.5, 0], ["P", "1c", 0.5, 0.5, 0.5], ["P", "1d", 0, 0, 0.5], ["P", "2g", 0, 0.5, 0.8565]], "relaxed_in": "r²SCAN", "starting_structure": "a calculated one from the Alexandria database"}, "ground_state": {"method": "r²SCAN", "program": "our DFT code", "energy_above_hull_meV_per_atom": 56, "magnetic_order": "none"}, "notes_on_the_results": {"notes": ["In 10²¹ V/m², Vzz comes out as +0.42 (asymmetry 0.00) at Pd. That isn't given as a value, since it's what is left of large parts that cancel, on which our codes have disagreed.", "The gradient at Ni1 and Ni2 is less sure than the known error says. In our repeats of gradients over 0.3 × 10²¹ V/m² that passed our other checks, our DFT code's and VASP's sizes differed by over a quarter at 17 of 48 sites of Ni and 12 of 44 of Ir, against 4% of all others.", "At Ni1, Ni2, P1, P2 and P3, a coarser mesh of k-points may change the gradient by up to a quarter, or by 0.04 × 10²¹ V/m² where it is small."]}, "run_times": {"this_property": ["Our DFT code, r²SCAN single point with electric field gradients (10 atoms, 2,700 k-points): 25 s on 16 vCPUs (AMD EPYC).", "Our DFT code, r²SCAN single point with electric field gradients (10 atoms, 1,210 k-points): 60 s on 4 vCPUs (AMD EPYC).", "Together these used 11 vCPU-minutes."]}}